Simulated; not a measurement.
{"formula": "La2ZnSnO6", "space_group": "R-3", "property": "dielectric response", "method": {"name": "r²SCAN perturbation theory, at 0 K", "program": "dft", "known_error": "In our tests against measurements, in r²SCAN, electronic permittivities of main-group and closed-shell compounds were typically 4% too high (65 crystals)."}, "notes": ["The indices and the reflectance, at normal incidence, hold well below the gap and above the vibrations, and the polarisability is by Clausius and Mossotti's relation. A single permittivity is a mean over directions, and the single index and the reflectance follow from the mean electronic permittivity. The principal indices are listed lowest first, and the birefringence is their spread.", "Tensors have x along a and y in the plane of a and b, and a Born tensor is that of the atom at its site's listed position, with a row for each direction of the field.", "The listed frequencies are harmonic, at Γ and transverse, with each degenerate set given once, and a negative one is imaginary. Stability away from Γ wasn't calculated.", "The values leave out spin–orbit coupling.", "The remaining notes are on the crystal's structure and ground state.", "The gap in r²SCAN is typically 20 to 30% too narrow, by our tests."], "values": {"static_permittivity": null, "electronic_permittivity": 4.57, "ionic_permittivity": null, "refractive_index": 2.14, "principal_refractive_indices": [2.077, 2.168, 2.168], "birefringence": 0.091, "reflectance_below_the_gap": 0.132, "electronic_polarisability_Å3_per_formula_unit": 16.9, "static_permittivity_tensor": null, "electronic_permittivity_tensor": [[4.7, 0, 0], [0, 4.7, 0], [0, 0, 4.32]], "born_charges_e": [{"site": "La", "mean": 4.21, "tensor": [[4.49, 0.1, 0], [-0.1, 4.49, 0], [0, 0, 3.65]]}, {"site": "Zn", "mean": 2.5, "tensor": [[2.58, 0.04, 0], [-0.04, 2.58, 0], [0, 0, 2.34]]}, {"site": "Sn", "mean": 3.94, "tensor": [[4.02, -0.23, 0], [0.23, 4.02, 0], [0, 0, 3.79]]}, {"site": "O", "mean": -2.48, "tensor": [[-2.4, 0.05, 0.12], [0.06, -2.79, 0.14], [0.13, 0.18, -2.24]]}], "infrared_active_frequencies_cm-1": [52, 117, 183, 187, 235, 257, 335, 428, 549, 592], "permittivity_that_each_adds": null, "other_optical_frequencies_cm-1": [-30, 82, 184, 325, 348, 407, 459, 668], "highest_polar_longitudinal_frequency_cm-1": 654}, "structure": {"cell": {"a": 5.743, "c": 13.698}, "sites": [["La", "6c", 0, 0, 0.2499], ["Zn", "3a", 0, 0, 0], ["Sn", "3b", 0, 0, 0.5], ["O", "18f", 0.0057, 0.4165, 0.2503]], "relaxed_in": "r²SCAN", "starting_structure": "a calculated one from the Alexandria database"}, "ground_state": {"method": "r²SCAN", "program": "dft", "energy_above_hull_meV_per_atom": 38, "magnetic_order": "none"}, "notes_on_the_results": {"notes": ["The static permittivity is too unsure to count as a result. A vibration at Γ is imaginary, at 30i cm⁻¹, so in r²SCAN the crystal would distort, unless zero-point motion or heat holds it. The ions' response holds only at a minimum. As calculated, the static permittivity would be 27.0 in the plane of a and b and 158 along c, with a mean of 70.6.", "The lowest optical vibration's kinetic energy is 72% O and 28% La, and the highest one's 100% O.", "The structure's symmetry forbids piezoelectricity."]}, "run_times": {"this_property": ["r²SCAN DFPT Γ-point phonons, permittivity and Born charges with their ground state (10 atoms, 4×4×4 k-mesh, further k-points of its own for the field's response): 24 s on 16 vCPUs (Intel Xeon).", "r²SCAN DFPT Γ-point phonons with their ground state (10 atoms, 7×7×7 k-mesh): 44 s on 16 vCPUs (Intel Xeon).", "Together these used 18 vCPU-minutes."]}}